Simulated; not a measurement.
{"formula": "Na2Ca3Br6Cl2", "space_group": "R-3m", "property": "orbital make-up of the electronic states", "method": {"name": "r²SCAN+rVV10, with Löwdin's projections of the states", "program": "our DFT code", "known_error": "In our tests on 61 crystals, our DFT code and VASP agreed within 0.05 eV on a centre and 1 point on a share nine times in ten, but another choice of orbitals often changes a share by 10 to 60% of itself, and typically moves a centre by 0.1 eV, or by 0.3 for an early metal's d and 0.7 for a metal's p."}, "notes": ["Our DFT code projects the states on free atoms' orbitals, made orthogonal by Löwdin's method, and our own script averages over energy, so counts and shares are approximate.", "A shell's centre is the mean energy of the middle 80% of its filled states, over all its element's atoms, and its marks are the means around their 10% and 90% points. Its count includes its share of the bonds, so a formally empty shell has one too.", "Energies are from the valence-band top, and states are counted down to −17 eV. A shell may have gaps between its marks, so its centre is a mean and needn't be a level. Weight in a distant band can pull a mark far out, and the centre too.", "The shares of the highest filled and the lowest empty state are means over any states that are degenerate with them. Those within 0.3 eV can differ, since a flatter band nearby can outweigh that state.", "The rest of the states lies in shells that aren't named, such as most elements' outer s, or in no orbital, as between the atoms. At the lowest empty state it is so large that the named shells are a poor description. Most metals' empty p shells aren't projected on, so their neighbours' counts and shares take in part of that weight.", "The empty d shell of Ca is projected on for the shares, and not for the counts.", "The d shell of Ca is wide enough to take in part of the neighbours' states, so its weight in the filled states can be too high.", "These states are calculated without spin–orbit coupling, which would split Br 4p.", "The remaining notes are on the crystal's structure and ground state.", "The gap of a halide in r²SCAN+rVV10 is typically 25 to 35% too narrow, by our tests."], "structure": {"cell": {"a": 8.171, "c": 21.35}, "sites": [["Na", "6c", 0, 0, 0.3386], ["Ca", "9d", 0.5, 0, 0.5], ["Br", "18h", 0.1629, 0.8371, 0.2454], ["Cl", "6c", 0, 0, 0.1014]], "relaxed_in": "r²SCAN+rVV10", "starting_structure": "a calculated one, made by putting other elements into a structure from the Materials Project or the Crystallography Open Database and relaxing it with the learned potential PET-OMat"}, "values": {"filled_shells": {"Br 4p": {"electrons_per_atom": 5.7, "centre_eV": -0.97, "lower_mark_eV": -1.9, "upper_mark_eV": -0.2}, "Cl 3p": {"electrons_per_atom": 5.8, "centre_eV": -1.83, "lower_mark_eV": -2.4, "upper_mark_eV": -1.0}}, "shares_within_0.3_eV_of_the_valence_band_top_percent": {"Br 4p": 97, "Cl 3p": 1, "Ca 3d": 1, "the rest": 1}, "shares_within_0.3_eV_of_the_conduction_band_bottom_percent": {"Ca 3d": 74, "Br 4p": 2, "Cl 3p": 1, "the rest": 23}, "shares_of_the_highest_filled_state_percent": {"Br 4p": 99, "the rest": 1}, "shares_of_the_lowest_empty_state_percent": {"Ca 3d": 3, "the rest": 97}}, "ground_state": {"method": "r²SCAN+rVV10", "program": "our DFT code", "energy_above_hull_meV_per_atom": 26, "magnetic_order": "none"}, "run_times": {"this_property": ["Our DFT code, r²SCAN+rVV10 single point with density of states, 2 runs (13 atoms, 4×4×4 k-mesh, 9×9×9 k-mesh for the density of states): 26 to 29 s each on 16 vCPUs (Intel Xeon).", "Of these, the runs added for the analysis of the shells (methods run: r²SCAN+rVV10) used 7.7 vCPU-minutes.", "Of these, the runs added for the analysis of the band edges (methods run: r²SCAN+rVV10) used 6.9 vCPU-minutes.", "A calculation may also rest on runs that weren't added for it."]}}